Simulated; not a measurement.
{"formula": "La2ZrAu3Al4", "space_group": "P-4m2", "property": "orbital make-up of the electronic states", "method": {"name": "r²SCAN, with Löwdin's projections of the states", "program": "our DFT code", "known_error": "In our tests on 61 crystals, our DFT code and VASP agreed within 0.05 eV on a centre and 1 point on a share nine times in ten, but another choice of orbitals often changes a share by 10 to 60% of itself, and typically moves a centre by 0.1 eV, or by 0.3 for an early metal's d and 0.7 for a metal's p."}, "notes": ["Our DFT code projects the states on free atoms' orbitals, made orthogonal by Löwdin's method, and our own script averages over energy, so counts and shares are approximate.", "A shell's centre is the mean energy of the middle 80% of its filled states, over all its element's atoms, and its marks are the means around their 10% and 90% points. Its count includes its share of the bonds, so a formally empty shell has one too.", "Energies are from the Fermi level, and states are counted down to −12 eV, or −17 for La 5d, Zr 4d and Al 3p. A shell may have gaps between its marks, so its centre is a mean and needn't be a level. Weight in a distant band can pull a mark far out, and the centre too.", "Densities of states are of both spins, and are converged to about 5%, except beside narrow peaks and in dips. Those at the Fermi level are averaged over about 0.1 eV, so beside a steep edge they take in its tail.", "The rest of the states lies in shells that aren't named, such as most elements' outer s, or in no orbital, as between the atoms. Most metals' empty p shells aren't projected on, so their neighbours' counts and shares take in part of that weight.", "The d shell of La is wide enough to take in part of the neighbours' states, so its weight in the filled states and at the Fermi level can be too high.", "The f shell of La is empty in the free atom, so its count is mixed in from other states, and its weight in the filled states and at the Fermi level depends much on the projection.", "These states are calculated without spin–orbit coupling, which would split Au 5d."], "values": {"filled_shells": {"La 5d": {"electrons_per_atom": 2.2, "centre_eV": -2.07, "lower_mark_eV": -6.1, "upper_mark_eV": -0.3}, "La 4f": {"electrons_per_atom": 0.2, "centre_eV": -1.47, "lower_mark_eV": -5.3, "upper_mark_eV": -0.2}, "Zr 4d": {"electrons_per_atom": 3.1, "centre_eV": -1.46, "lower_mark_eV": -5.1, "upper_mark_eV": -0.2}, "Au 5d": {"electrons_per_atom": 9.5, "centre_eV": -5.34, "lower_mark_eV": -6.3, "upper_mark_eV": -4.2}, "Al 3p": {"electrons_per_atom": 2.3, "centre_eV": -2.56, "lower_mark_eV": -6.5, "upper_mark_eV": -0.4}}, "states_at_the_fermi_level_per_eV_per_atom": 0.55, "mean_states_per_eV_per_atom_in_ranges_from_the_fermi_level": {"−1.5 to 0 eV": 0.72, "−0.3 to 0 eV": 0.63, "0 to 0.3 eV": 0.45, "0 to 1.5 eV": 0.47}, "shares_at_the_fermi_level_percent": {"Al 3p": 33, "La 5d": 25, "Zr 4d": 22, "Au 5d": 6, "La 4f": 3, "the rest": 11}, "states_at_the_fermi_level_per_eV_per_atom_of_its_element": {"La 5d": 0.69, "La 4f": 0.09, "Zr 4d": 1.2, "Au 5d": 0.11, "Al 3p": 0.45}}, "structure": {"cell": {"a": 4.374, "c": 11.315}, "sites": [["La", "2g", 0, 0.5, 0.2559], ["Zr", "1a", 0, 0, 0], ["Au", "1b", 0.5, 0.5, 0], ["Au", "2g", 0, 0.5, 0.6235], ["Al", "1c", 0.5, 0.5, 0.5], ["Al", "1d", 0, 0, 0.5], ["Al", "2g", 0, 0.5, 0.8486]], "relaxed_in": "r²SCAN", "starting_structure": "a calculated one from the Alexandria database"}, "ground_state": {"method": "r²SCAN", "program": "our DFT code", "energy_above_hull_meV_per_atom": 79, "magnetic_order": "none"}, "notes_on_the_results": {"notes": ["Within 1.5 eV of the Fermi level the density of states, per eV and atom and averaged over about 0.1 eV, is highest (0.94) at −0.90 eV. It stays above half of that from −1.53 to +0.13 eV, which reaches beyond those 1.5 eV. Within 1.5 eV of the Fermi level it is lowest (0.21) at +1.40 eV."]}, "run_times": {"this_property": ["Our DFT code, r²SCAN single point with density of states (10 atoms, 256 k-points, 1,350-point k-mesh for the density of states): 30 s on 16 vCPUs (AMD EPYC)."]}}